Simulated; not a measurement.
{"formula": "InGaN2", "space_group": "I-42d", "property": "pair of antisites", "of": {"defect": "Ga and In on each other's sites", "charge": 0}, "method": {"name": "r²SCAN supercell, relaxed in a fixed cell", "program": "dft", "known_error": "It wasn't checked against measurement; in seven tests a larger cell changed it by up to 0.34 eV, and may change it by more where the two atoms aren't neighbours or leave their sites."}, "notes": ["Two nearby atoms of unlike elements, from among Ga and In, were exchanged in a supercell of 80 atoms that repeats every 10.5 Å, and all atoms were relaxed in the fixed cell.", "Only the neutral defect was calculated, though in a crystal with a gap a charged one may cost less."], "values": {"energy_to_exchange_two_nearby_atoms_eV": 0.3}, "structure": {"cell": {"a": 4.771, "c": 9.364}, "sites": [["In", "4a", 0, 0, 0], ["Ga", "4b", 0, 0, 0.5], ["N", "8d", 0.2863, 0.25, 0.125]], "relaxed_in": "r²SCAN", "starting_structure": "a calculated one from the Alexandria database"}, "ground_state": {"method": "r²SCAN", "program": "dft", "energy_above_hull_meV_per_atom": 33, "magnetic_order": "none"}, "notes_on_the_results": {"notes": ["The cheapest pair is Ga–In (3.37 Å), whose exchange takes 0.30 eV.", "The mean distance to the atoms that were nearest to each site goes from 1.96 to 2.13 Å with In on Ga's site (4 N) and from 2.16 to 1.98 Å with Ga on In's site (4 N).", "The crystal's gap in r²SCAN is 0.77 eV, and the swap leaves no level deep in it, and no free electrons or holes.", "A learned potential (PET-OMat) gave DFT its first guesses, and found no other low minimum by pushing the atoms around this pair, leaving aside any in which it goes back. Also relaxed: Ga–In (3.34 Å), 0.01 eV higher.", "The remaining notes are on the crystal's structure and ground state.", "At its size, the gap in r²SCAN is typically 20 to 40% too narrow, by our tests, and can be under half the real one."]}, "run_times": {"this_property": ["The learned potential PET-OMat, relaxations of a supercell with an antisite pair (80 atoms, 2 defect positions): 38 s on 16 vCPUs (AMD EPYC).", "r²SCAN relaxation in a fixed cell, 3 runs (80 atoms, 12 k-points, 4 steps): 51 to 57 s each on 16 vCPUs (AMD EPYC), summing to 2.7 min.", "r²SCAN single point, 6 runs (80 atoms): from 81 s (12 k-points, spin-polarised) to 2.7 min (48 k-points) on 16 vCPUs (AMD EPYC), summing to 11 min.", "r²SCAN single point, 2 runs (8 atoms): 14 s (120 k-points) and 35 s (480 k-points) on 4 vCPUs (AMD EPYC).", "Together these used 3.9 vCPU-hours.", "Its runs, timed or not, include those on the perfect crystal."]}}